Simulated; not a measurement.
{"formula": "NiP2", "space_group": "Pnnm", "property": "relaxed structure and formation energy", "method": {"name": "r²SCAN", "program": "dft", "known_error": "On compounds other than oxides and halides in our tests, it missed measured formation enthalpies by 0.06 eV per atom and volumes by 1.6% on average. Its competing phases and elements may have used any of our builds. Put on one zero, their energies agreed within 0.13 meV per atom in nine of ten, but about one magnetic run in fifty ended in another state."}, "notes": ["A learned potential took the relaxation's first steps, and DFT finished it. No distortion of lower symmetry was looked for, except any that an order of spins or orbitals brings, so the crystal may be unstable against one.", "The hull is built from a list of measured and predicted phases of these elements, in the same method. Most of those were relaxed by a learned potential and then loosely by DFT, which in a few left the potential's cell as it was.", "In our tests the cohesive energies of 22 transition metals missed by 0.4 eV per atom on average, and a compound carries its elements' errors in proportion.", "The states at the Fermi level are averaged over about 0.1 eV.", "The formation energy is relative to ferromagnetic fcc Ni and black P (measured enthalpies usually start from red P or else from white P, which lies higher)."], "structure": {"cell": {"a": 4.364, "b": 5.449, "c": 3.461}, "sites": [["Ni", "2a", 0, 0, 0], ["P", "4g", 0.2002, 0.3789, 0]], "relaxed_in": "r²SCAN", "before_relaxation": {"source": "a calculated one from the Alexandria database", "space_group": "Pnnm", "cell": {"a": 4.378, "b": 5.482, "c": 3.483}, "sites": [["Ni", "2a", 0, 0, 0], ["P", "4g", 0.1999, 0.3786, 0]]}}, "values": {"formation_energy_eV_per_atom": -0.437, "energy_above_hull_meV_per_atom": 0, "cohesive_energy_eV_per_atom": 4.24, "band_gap_eV": 0.0, "states_at_fermi_level_per_eV_per_atom": 0.19, "unenhanced_sommerfeld_coefficient_mJ_per_K2_per_mol_of_atoms": 0.44, "density_g_per_cm3": 4.87, "volume_Å3_per_atom": 13.72, "magnetic_order": "none", "dimensions_of_bonding": 3, "is_polar": false, "nearest_neighbours_Å": {"P–P": 2.19, "Ni–P": 2.24}, "neighbours": {"Ni": "6 P (2 at 2.24 and 4 at 2.27 Å) [NiP₆ octahedron, angles 81 to 99°]", "P": "1 P at 2.19 Å and 3 Ni (1 at 2.24 and 2 at 2.27 Å)"}, "shortest_distances_of_other_pairs_Å": {"Ni–Ni": 3.46}, "lowest_mixture_of_other_formulas": [{"formula": "NiP3", "space_group": "Im-3", "share_of_atoms": 0.727, "formation_energy_eV_per_atom": -0.333, "structure_is_from": "the Materials Project"}, {"formula": "Ni5P4", "space_group": "P6_3mc", "share_of_atoms": 0.273, "formation_energy_eV_per_atom": -0.504, "structure_is_from": "the Materials Project"}], "energy_above_that_mixture_meV_per_atom": -57}, "measured": ["Measured on NiP2 (monoclinic, C2/c): band gap 0.5 eV (polycrystal, thermal gap extrapolated to 0 K, resistivity vs temperature).", "Measured on NiP2 (phase not stated): density 4.7 g/cm³ (synthesised at 65 kbar).", "Measured on NiP2 (C2/c): density 4.576 g/cm³ (x-ray).", "Measured on NiP2 (C2/c): formation enthalpy -40 kcal/mol (298 K).", "Measured on NiP2 (C2/c): formation enthalpy -40 kcal/mol, or -0.578 eV/atom (298 K).", "Measured on NiP2 (C2/c): formation enthalpy -129.3 kJ/mol (298 K, relative to white phosphorus).", "Measured on NiP2 (C2/c): optical gap 0.73 eV (298 K).", "Measured on NiP2 (C2/c): volume 14.59 Å³/atom (diffraction).", "Measured on NiP2 (C2/c): volume 14.50 Å³/atom (diffraction)."], "notes_on_the_results": {"notes": ["Through its 6 P, Ni shares edges with 2 Ni, and corners with 8 Ni (Ni–P–Ni 120°).", "Another structure of this formula, a measured one (COD 9012503) in space group Pa-3, lies 10 meV per atom above the crystal.", "The relaxed crystal is itself among the listed phases, one built by analogy with a form of CoP₂.", "No lower state came from starting with parallel spins.", "Its electrons could fill whole bands, but these overlap the next by at least 1.01 eV."]}, "run_times": {"relaxation_and_ground_state": ["The learned potential PET-OMat, first guess at the structure, which DFT may not use (6 atoms): 10 s on 4 vCPUs (AMD EPYC).", "r²SCAN single point, 5 runs (6 atoms): from 8 s (400 k-points, light settings) to 15 s (1,078 k-points) on 4 vCPUs (Intel Xeon), summing to 62 s.", "r²SCAN relaxation (6 atoms, 480 k-points, 5 steps): 14 s on 4 vCPUs (Intel Xeon).", "r²SCAN single point with band energies (6 atoms, 540 k-points, bands at 428 k-points): 3 s on 16 vCPUs (AMD EPYC).", "Together these used 6.5 vCPU-minutes."]}}